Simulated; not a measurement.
{"formula": "Ba5Nb3O3F20", "space_group": "P6_3/m", "property": "refractive index and optical absorption", "method": {"name": "r²SCAN by independent particles, moved to HSE06's gap, without excitons, local fields, phonons or spin–orbit coupling", "program": "dft", "known_error": "We have no test on magnets, and in our tests on 54 other crystals with direct gaps over 1.2 eV, it missed the refractive index measured below the gap by 3% on average."}, "notes": ["The onsets share the error of HSE06's gap. We have no test on such magnets, and in our tests on 44 magnetic insulators of 3d metals HSE06 missed the measured gap by 0.7 eV on average.", "The remaining notes are on the crystal's structure and ground state.", "Where the moments lie on non-metals, the gap in r²SCAN can be far narrower than a hybrid functional's.", "r²SCAN can choose the wrong magnetic order, or give one to a crystal that really has none."], "caution": "Some of these results are doubtful; see the notes after them.", "structure": {"cell": {"a": 11.837, "c": 7.898}, "sites": [["Ba", "2b", 0, 0, 0], ["Ba", "2c", "1/3", "2/3", 0.25], ["Ba", "6h", 0.4475, 0.0912, 0.25], ["Nb", "6h", 0.0462, 0.7177, 0.25], ["O", "6h", 0.418, 0.3064, 0.25], ["F", "4f", "1/3", "2/3", 0.6261], ["F", "6h", -0.0177, 0.8476, 0.25], ["F", "6h", 0.1581, 0.4067, 0.25], ["F", "12i", 0.0583, 0.7809, 0.0129], ["F", "12i", 0.1034, 0.6104, 0.0976]], "relaxed_in": "r²SCAN", "starting_structure": "a calculated one from the Materials Project"}, "values": {"refractive_index_at_long_wavelengths": 1.62, "electronic_permittivity": 2.63, "refractive_index_at_589_nm": 1.64, "birefringence_at_long_wavelengths": 0.003, "birefringence_at_589_nm": 0.004, "abbe_number": 42, "onset_of_direct_absorption_at_1_per_μm_eV": 3.11, "onset_above_band_gap_eV": 0.15, "onset_of_direct_absorption_at_10_per_μm_eV": 5.1, "direct_absorption_at_589_nm_per_μm": 0, "efficiency_of_an_ideal_solar_cell_0.5_μm_thick_by_direct_absorption_percent": 2.0}, "ground_state": {"method": "r²SCAN", "program": "dft", "energy_above_hull_meV_per_atom": 52, "magnetic_order": "ferromagnetic", "kind_of_order_is_decided_in_this_method": false}, "notes_on_the_results": {"notes": ["Every transition is moved up by 1.61 eV, which makes the least direct gap 2.99 eV, as in HSE06. The band gap in HSE06 is 2.96 eV, and without phonons nothing is absorbed between the two.", "The transition across r²SCAN's least direct gap, at H, is forbidden or nearly so: its Kane energy 2|p|²/m is under 0.01 eV. The first transition at that point whose mean Kane energy is 1 eV or more lies 2.14 eV higher.", "Some polarisation reaches 1 per μm at 3.10 eV, and each has done so by 3.20 eV. But they don't all reach it at once until 7.54 eV. By axis, it is first reached at 3.10 eV across c and 3.19 eV along c.", "Up to 10 eV, the mean ε₂, smoothed by 0.1 eV, has peaks of 0.86 at 5.2 eV, 3.9 at 7.7 eV and 2.3 at 8.7 eV.", "Sunlight (AM1.5G) offers 2.1 mA/cm² above the band gap of 2.96 eV, of which a film 500 nm thick on a mirror, with no reflection at its front, absorbs 0.8. With only the radiative loss of a perfect absorber with that gap, a film's efficiency would be 2.0%. That is as uncertain as the absorption near the edge.", "The shift exceeds the gap that it corrects, so the strength of the absorption near the edge is uncertain. Where that absorption is strong, the index is uncertain too, even at long wavelengths. In a magnet one shift for all transitions is crude, and those within an ion's own shell, which colour many such crystals, are missing.", "The remaining notes are on the crystal's structure and ground state.", "The magnetic order is undecided, since the lowest states are too close to rank with confidence.", "The gap depends on the order: in r²SCAN and on the same k-points, another state, with opposed spins and no net moment, has a gap that is 0.11 eV wider."]}, "run_times": {"this_property": ["HSE06 single point with band energies (62 atoms, 12 k-points, bands at 2 k-points, spin-polarised): 97 s on 32 vCPUs (AMD EPYC).", "r²SCAN single point with independent-particle optics (62 atoms, 96 k-points, 525 bands, k·p interpolation between the k-points, spin-polarised): 4.9 min on 16 vCPUs (AMD EPYC).", "r²SCAN single point with independent-particle optics (62 atoms, 96 k-points, 1 k-point for the optics, 160 empty bands, spin-polarised): 3.2 min on 16 vCPUs (AMD EPYC).", "Together these used 3.0 vCPU-hours."]}}